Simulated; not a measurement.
{"formula": "In7Sn5Bi", "space_group": "Cm", "property": "relaxed structure and formation energy", "method": {"name": "r²SCAN", "program": "dft", "known_error": "On alloys and other crystals with few anions or none in our tests, it missed measured formation enthalpies by 0.05 eV per atom and volumes by 1.5% on average. Its competing phases and elements may have used any of our builds. Put on one zero, their energies agreed within 0.13 meV per atom in nine of ten, but about one magnetic run in fifty ended in another state."}, "notes": ["The values with spin–orbit coupling rest on a further run, with no atom moved. All the others leave it out.", "The hull is built from a list of measured and predicted phases of these elements, in the same method. Most of those were relaxed by a learned potential and then loosely by DFT, which in a few left the potential's cell as it was.", "Without spin–orbit coupling, which lowers free atoms of Tl, Pb, Bi and Po, the cohesive energy is too high.", "The states at the Fermi level are averaged over about 0.1 eV.", "A label such as In1 counts that element's sites, in the structure's order.", "The formation energy is relative to tetragonal In, grey Sn and rhombohedral Bi.", "Our list of phases has no other structure of this formula, so none was compared.", "r²SCAN puts grey tin, the reference for Sn, about 0.1 eV per atom too far below white tin, the metal (against the real difference in Mehl et al., arXiv:2010.07168). So a metal's formation energy can be about 0.1 eV too high for each Sn atom, as our fit to measured intermetallics also finds, with a wide scatter. That changes its energy above the hull only where elemental Sn is a competing phase."], "caution": "Some of these results are doubtful; see the notes after them.", "values": {"formation_energy_eV_per_atom": 0.071, "energy_above_hull_meV_per_atom": 84, "cohesive_energy_eV_per_atom": 2.65, "band_gap_eV": 0.0, "states_at_fermi_level_per_eV_per_atom": 0.43, "unenhanced_sommerfeld_coefficient_mJ_per_K2_per_mol_of_atoms": 1.02, "density_g_per_cm3": 7.28, "volume_Å3_per_atom": 28.18, "magnetic_order": "none", "formation_energy_with_spin_orbit_eV_per_atom": 0.071, "band_gap_with_spin_orbit_eV": 0.0, "states_at_fermi_level_with_spin_orbit_per_eV_per_atom": 0.43, "dimensions_of_bonding": 3, "is_polar": true, "nearest_neighbours_Å": {"In–In": 2.97, "In–Sn": 2.99, "Sn–Sn": 3.0, "Sn–Bi": 3.14}, "neighbours": {"In1": "4 In (1 at 3.00, 2 at 3.23 and 1 at 3.27 Å), 2 Bi at 3.15 and 3.19 Å and 2 Sn at 3.18 Å", "In2 and In5": "7 In at 2.97 to 3.48 Å and 2 Sn at 3.14 to 3.22 Å", "In3": "2 Sn at 2.99 and 3.08 Å and 7 In at 3.06 to 3.61 Å", "In4": "4 In at 2.97 to 3.61 Å, 3 Sn (1 at 3.04, 1 at 3.08 and 1 at 3.22 Å) and 1 Bi at 3.42 Å", "Sn1": "2 In at 2.99 and 3.08 Å, 2 Sn at 3.00 Å and 1 Bi at 3.14 Å", "Sn2": "5 In at 3.04 to 3.22 Å and 2 Sn at 3.05 and 3.11 Å", "Sn3": "3 Sn (1 at 3.00, 1 at 3.05 and 1 at 3.11 Å), 2 In at 3.08 and 3.14 Å and 1 Bi at 3.21 Å", "Bi": "3 Sn (1 at 3.14 and 2 at 3.21 Å) and 4 In (1 at 3.15, 1 at 3.19 and 2 at 3.42 Å)"}, "lowest_mixture_of_other_formulas": [{"formula": "In", "share_of_atoms": 0.462}, {"formula": "Sn", "share_of_atoms": 0.385}, {"formula": "InBi", "space_group": "F-43m", "share_of_atoms": 0.154, "formation_energy_eV_per_atom": -0.087, "structure_is_from": "the Materials Project"}], "energy_above_that_mixture_meV_per_atom": 84}, "structure": {"cell": {"a": 13.829, "b": 12.896, "c": 4.572, "beta": 116.05}, "sites": [["In", "2a", 0, 0, 0], ["In", "2a", 0.1723, 0, 0.6883], ["In", "2a", 0.4357, 0, 0.9671], ["In", "4b", 0.4081, 0.2751, 1.0605], ["In", "4b", 0.3095, 0.1278, 0.352], ["Sn", "2a", 0.5965, 0, 0.6671], ["Sn", "4b", 0.0798, 0.2102, 0.8157], ["Sn", "4b", 0.1957, 0.3249, 0.4606], ["Bi", "2a", 0.8233, 0, 0.2707]], "relaxed_in": "r²SCAN", "before_relaxation": {"source": "a calculated one from the Alexandria database", "space_group": "Cm", "cell": {"a": 12.756, "b": 11.299, "c": 5.632, "beta": 114.04}, "sites": [["In", "2a", 0, 0, 0], ["In", "2a", 0.1523, 0, 0.593], ["In", "2a", 0.413, 0, 0.933], ["In", "4b", 0.3067, 0.2938, 0.8395], ["In", "4b", 0.3076, 0.1369, 0.305], ["Sn", "2a", 0.6072, 0, 0.7079], ["Sn", "4b", 0.0244, 0.222, 0.6606], ["Sn", "4b", 0.1098, 0.3156, 0.2314], ["Bi", "2a", 0.8106, 0, 0.2991]]}}, "notes_on_the_results": {"notes": ["DFT reaches this structure both by itself and after a learned potential has taken the relaxation's first steps. No distortion of lower symmetry was looked for, except any that an order of spins or orbitals brings, so the crystal may be unstable against one.", "The crystal's relaxation moved far from the starting structure.", "The InBi in the mixture lies 63 meV per atom below a measured form, which is in space group P4/nmm (COD 9008957).", "No moments survive from a start with parallel spins."]}, "run_times": {"relaxation_and_ground_state": ["The learned potential PET-MAD, first guess at the structure, which DFT may not use (13 atoms): 16 s on 4 vCPUs (AMD EPYC).", "r²SCAN single point, 3 runs (13 atoms): from 25 s (24 k-points, spin-polarised) to 32 s (96 k-points, light settings) on 4 vCPUs (Intel Xeon), summing to 85 s.", "r²SCAN single point, 2 runs (13 atoms): 13 s (96 k-points, spin-polarised, light settings) and 24 s (264 k-points) on 16 vCPUs (AMD EPYC).", "r²SCAN relaxation, 8 runs (13 atoms): from 19 s (112 k-points, 5 steps) to 79 s (105 k-points, 17 steps) on 16 vCPUs (AMD EPYC), summing to 6.8 min.", "r²SCAN single point with band energies (13 atoms, 135 k-points, bands at 188 k-points): 21 s on 16 vCPUs (AMD EPYC).", "r²SCAN single point with density of states (13 atoms, 63 k-points, 504-point k-mesh for the density of states): 13 s on 16 vCPUs (AMD EPYC).", "r²SCAN+SOC single point with density of states (13 atoms, 63 k-points, 504-point k-mesh for the density of states): 64 s on 16 vCPUs (AMD EPYC).", "Together these used 2.5 vCPU-hours."]}}